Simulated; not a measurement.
{"formula": "RbCu2TaSe4", "space_group": "Ama2", "property": "large polarons", "method": {"name": "r²SCAN+rVV10, by Fröhlich's model and Feynman's solution of it, from the band masses, the Born charges and the vibrations at Γ, with the response to a field in r²SCAN", "program": "dft", "known_error": "In our tests on six simple semiconductors and halides, the electrons' coupling lay within 20% of the value that follows from measurements in five (listed by Devreese, arXiv:cond-mat/0004497) and was half of it in CuCl (whose measured phonon we took from memory), and holes, edges of d or f bands and compounds of Pb, Bi or Po weren't tested."}, "notes": ["Spin–orbit coupling is left out. Where an edge is made of the levels of Ta or Se, other than s levels, it can change that carrier's mass severalfold, and the other values change with the mass.", "Masses are in electron masses, at the polar phonons' energy from each band edge, and α is the Fröhlich coupling. The model leaves out short-range forces, which can trap a carrier whatever its α.", "Here k is in the reciprocal vectors of the cell that is given.", "The remaining notes are on the crystal's structure and ground state.", "r²SCAN+rVV10 puts Cu's and Ag's filled d levels too high, so such a compound's gap is typically 0.6 to 1.1 eV too narrow, and can close."], "caution": "Some of these results are doubtful; see the notes after them.", "structure": {"cell": {"a": 7.672, "b": 19.143, "c": 5.663}, "sites": [["Rb", "4b", 0.25, 0.1829, 0], ["Cu", "4a", 0, 0, 0.2634], ["Cu", "4b", 0.25, 0.3944, 0.247], ["Ta", "4b", 0.25, 0.392, 0.7472], ["Se", "4b", 0.25, 0.291, 0.4957], ["Se", "4b", 0.25, 0.4971, 0.4994], ["Se", "8c", 0.0067, 0.1062, 0.4959]], "relaxed_in": "r²SCAN+rVV10", "starting_structure": "a measured one from the Crystallography Open Database"}, "values": {"electron_frohlich_coupling": null, "electron_polaron_binding_meV": null, "electron_polaron_mass_m_e": null, "hole_frohlich_coupling": null, "hole_polaron_binding_meV": null, "hole_polaron_mass_m_e": null, "mean_longitudinal_polar_phonon_meV": null}, "ground_state": {"method": "r²SCAN+rVV10", "program": "dft", "energy_above_hull_meV_per_atom": 0, "magnetic_order": "none"}, "notes_on_the_results": {"notes": ["A polar vibration is so soft that the coupling depends on small errors in the forces. The lowest polar one lies at 37 cm⁻¹, and its kinetic energy is 73% Se and 24% Cu. Adding (2.5 meV)² to the square of each vibration's energy changes the coupling by more than our limit of 8%.", "ε∞ is 5.45 and ε₀ is 7.77, and 1/ε∞ − 1/ε₀, as a mean over directions, is 0.0550. The longitudinal polar modes that screen most lie between 6 and 37 meV. One mean stands for them only roughly. Of all this, only ε∞ counts as a value.", "Electrons, at a point near k = (0, 0, 0.44): the conductivity mass is 1.4, and α uses ⟨√m⟩² = 1.6. Summed over the polar modes, α is 2.51, and with a mean phonon of 11 meV the length √(ħ/2mω) is 14.3 Å. The polaron is bound by 29.4 meV, and its mass is 2.8. With the band's anisotropy, the coupling is taken to add to the polaron's mass as α = 3.17 would in a round band. By direction and band, the masses run from about 0.74 to 4.5 or more, so one mass stands for them only roughly. None of these numbers for the electrons counts as a value, since they rest on that soft vibration, and since in r²SCAN+rVV10 another valley at a point near k = (0.41, 1, 0), or a flat stretch of the band, lies within 0.05 eV of their edge, and the model leaves that out.", "Holes, at the zone-boundary point k = (0, 1, 0): the conductivity mass is 1.0, and α uses ⟨√m⟩² = 1.2. Summed over the polar modes, α is 2.10, and with a mean phonon of 11 meV the length √(ħ/2mω) is 17.0 Å. The polaron is bound by 24.4 meV, and its mass is 1.7. With the band's anisotropy, the coupling is taken to add to the polaron's mass as α = 2.66 would in a round band. By direction and band, the masses run from about 0.52 to 2.1 or more, so one mass stands for them only roughly. None of these numbers for the holes counts as a value, since they rest on that soft vibration, and since in r²SCAN+rVV10 another valley at the zone-boundary point k = (0, 0.5, 0.5), or a flat stretch of the band, lies within 0.05 eV of their edge, and the model leaves that out."]}, "run_times": {"this_property": ["r²SCAN+rVV10 finite-difference Γ-point phonons with their ground state (16 atoms, 48 k-points): 7.4 min on 4 vCPUs (AMD EPYC 9R45).", "r²SCAN DFPT permittivity and Born charges with their ground state (16 atoms, 48 k-points, further k-points of its own for the field's response): 2.4 min on 4 vCPUs (Intel Xeon 6975P-C).", "r²SCAN+rVV10 single point with band energies, 2 runs (16 atoms, 24 k-points): 23 s (bands at 56 k-points) and 39 s (bands at 106 k-points) on 16 vCPUs.", "r²SCAN+rVV10 single point with band energies, 6 runs (16 atoms, 24 k-points): from 17 s (bands at 1 k-point) to 29 s (bands at 16 k-points) on 4 vCPUs (Intel Xeon), summing to 2.2 min.", "Together these used 65 vCPU-minutes."]}}